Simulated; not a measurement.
{"formula": "K3CeAc3O8", "space_group": "R-3m", "property": "band gap", "method": {"name": "HSE06, without phonons or spin–orbit coupling, but for the values that name the coupling", "program": "dft", "known_error": "In our three tests on gaps that end in an empty f level, HSE06 without spin–orbit coupling lay 0 to 1.1 eV above the measured optical gap."}, "notes": ["The change that spin–orbit coupling makes to the gap is from HSE06 made self-consistent with it.", "Coordinates of k are in the reciprocal axes of the conventional cell."], "values": {"band_gap_eV": 4.29, "gap_type": "indirect", "valence_top_at": "Γ", "conduction_bottom_at": "zone-boundary point k = (0, 0.5, 1)", "least_direct_gap_eV": 4.33, "least_direct_gap_at": "Γ", "band_gap_with_spin_orbit_eV": 3.9, "least_direct_gap_with_spin_orbit_eV": 3.94}, "structure": {"cell": {"a": 7.579, "c": 18.739}, "sites": [["K", "9d", 0.5, 0, 0.5], ["Ce", "3a", 0, 0, 0], ["Ac", "9e", 0.5, 0, 0], ["O", "6c", 0, 0, 0.2676], ["O", "18h", 0.1518, 0.8482, 0.0598]], "relaxed_in": "r²SCAN", "starting_structure": "a calculated one from the Alexandria database"}, "ground_state": {"method": "r²SCAN", "program": "dft", "energy_above_hull_meV_per_atom": 55, "band_gap_eV": 2.67, "band_gap_with_spin_orbit_eV": 2.32, "magnetic_order": "none"}, "run_times": {"this_property": ["HSE06 single point with band energies (15 atoms, 3×3×3 k-mesh, bands at 5 k-points): 3.6 min on 32 vCPUs (Intel Xeon).", "HSE06 single point (15 atoms, 16 k-points): 43 s on 16 vCPUs (Intel Xeon).", "HSE06+SOC single point (15 atoms, 16 k-points): 4.0 min on 32 vCPUs (Intel Xeon).", "Together these used 4.3 vCPU-hours."]}}